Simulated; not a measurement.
{"formula": "LiNd5S8", "space_group": "I-4", "property": "refractive index and optical absorption", "method": {"name": "r²SCAN by independent particles, moved to HSE06's gap, without excitons, local fields, phonons or spin–orbit coupling", "program": "our DFT code", "known_error": "We have no test with 4f electrons held in the core, and in our tests on 54 other crystals with direct gaps over 1.2 eV, it missed the refractive index measured below the gap by 3% on average."}, "notes": ["The 4f electrons of Nd are held in the core, so every transition from or to them is missing, and the real crystal can absorb light below these onsets.", "The onsets share the error of HSE06's gap. In our tests on six semiconductors with 4f electrons in the core, HSE06's gap was narrower than the measured one, mostly an edge of absorption, by 0.35 eV on average and by up to 0.6.", "The remaining notes are on the crystal's structure and ground state.", "Nd is calculated as trivalent, with its 4f electrons held in the core, so their moment and levels are left out. Its PAW file is pslibrary's, regenerated with an added f projector that was set by agreement with VASP.", "The gap in r²SCAN is usually too narrow, but the 4f levels that are left out, above all Pr's and Tb's, can really lie inside a wide gap, and make the real one narrower still."], "values": {"refractive_index_at_long_wavelengths": 2.64, "electronic_permittivity": 6.98, "refractive_index_at_589_nm": 2.83, "refractive_index_at_589_nm_by_polarisation": {"across c": 2.82, "along c": 2.85}, "birefringence_at_long_wavelengths": 0.029, "birefringence_at_589_nm": 0.03, "abbe_number": null, "onset_of_direct_absorption_at_1_per_μm_eV": 2.98, "onset_above_band_gap_eV": 0.29, "onset_of_direct_absorption_at_10_per_μm_eV": 3.41, "direct_absorption_at_589_nm_per_μm": 0, "efficiency_of_an_ideal_solar_cell_0.5_μm_thick_by_direct_absorption_percent": 5.6}, "structure": {"cell": {"a": 8.534, "c": 8.621}, "sites": [["Li", "2a", 0, 0, 0], ["Nd", "2c", 0, 0.5, 0.25], ["Nd", "8g", 0.1303, 0.2524, 0.6293], ["S", "8g", 0.0707, 0.3187, 0.9522], ["S", "8g", 0.0751, 0.1811, 0.3126]], "relaxed_in": "r²SCAN", "starting_structure": "a calculated one, made by putting other elements into a structure from the Materials Project or the Crystallography Open Database and relaxing it with the learned potential PET-OMat"}, "ground_state": {"method": "r²SCAN", "program": "our DFT code", "energy_above_hull_meV_per_atom": 13, "magnetic_order_without_4f_moments": "none"}, "notes_on_the_results": {"notes": ["Every transition is moved up by 0.48 eV, which makes the least direct gap 2.69 eV, as in HSE06. That is also its band gap.", "The transition across r²SCAN's least direct gap, at Γ, is weak: its Kane energy 2|p|²/m is 0.46 eV, as a mean over polarisations (0.69 across c and 0.00 along c). That is summed over the 2 transitions within about 0.03 eV of the lowest. The first transition at that point whose mean Kane energy is 1 eV or more lies 0.59 eV higher.", "Some polarisation reaches 1 per μm at 2.90 eV, and at 3.08 eV all of them do, a spread of 0.17 eV. By axis, it is first reached at 2.90 eV across c and 3.08 eV along c.", "Up to 10 eV, the mean ε₂, smoothed by 0.1 eV, has a peak of 11 at 5.9 eV.", "The mean index rises by 0.1745 from 656 to 486 nm, for an Abbe number of 10.5, which doesn't count, since the crystal absorbs at or near those wavelengths.", "Sunlight (AM1.5G) offers 4.1 mA/cm² above the band gap of 2.69 eV, of which a film 500 nm thick on a mirror, with no reflection at its front, absorbs 2.6. With only the radiative loss of a perfect absorber with that gap, a film's efficiency would be 5.6%."]}, "run_times": {"this_property": ["Our DFT code, HSE06 single point with band energies (14 atoms, 3×3×3 k-mesh, bands at 4 k-points): 2.2 min on 16 vCPUs (Intel Xeon).", "Our DFT code, r²SCAN single point with independent-particle optics (14 atoms, 4×4×4 k-mesh, 137 bands, k·p interpolation between the k-points): 1.9 min on 4 vCPUs (Intel Xeon).", "Our DFT code, r²SCAN single point with independent-particle optics (14 atoms, 4×4×4 k-mesh, 1 k-point for the optics, 49 empty bands): 40 s on 4 vCPUs (Intel Xeon).", "Together these used 45 vCPU-minutes."]}}